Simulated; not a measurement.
{"formula": "Ca2Co2Si2C", "space_group": "C2/m", "property": "orbital make-up of the electronic states", "method": {"name": "r²SCAN, with Löwdin's projections of the states", "program": "our DFT code", "known_error": "In our tests on 61 crystals, our DFT code and VASP agreed within 0.05 eV on a centre and 1 point on a share nine times in ten, but another choice of orbitals often changes a share by 10 to 60% of itself, and typically moves a centre by 0.1 eV, or by 0.3 for an early metal's d and 0.7 for a metal's p."}, "notes": ["Our DFT code projects the states on free atoms' orbitals, made orthogonal by Löwdin's method, and our own script averages over energy, so counts and shares are approximate.", "A shell's centre is the mean energy of the middle 80% of its filled states, over all its element's atoms, and its marks are the means around their 10% and 90% points. Its count includes its share of the bonds, so a formally empty shell has one too.", "Energies are from the Fermi level, and states are counted down to −12 eV, or −17 for Si 3p and C 2p. A shell may have gaps between its marks, so its centre is a mean and needn't be a level. Weight in a distant band can pull a mark far out, and the centre too.", "Densities of states are of both spins, and are converged to about 5%, except beside narrow peaks and in dips. Those at the Fermi level are averaged over about 0.1 eV, so beside a steep edge they take in its tail.", "The rest of the states lies in shells that aren't named, such as most elements' outer s, or in no orbital, as between the atoms. Most metals' empty p shells aren't projected on, so their neighbours' counts and shares take in part of that weight.", "The empty d shell of Ca is projected on for the shares, and not for the counts.", "The d shell of Ca is wide enough to take in part of the neighbours' states, so its weight at the Fermi level can be too high.", "The remaining notes are on the crystal's structure and ground state.", "r²SCAN puts the magnetic metals Cr, Fe and Co too low in energy beside many of their compounds, so one that has been made can seem unstable, most of all where that element is among its competing phases."], "caution": "The crystal's structure or ground state is in some doubt; see the notes after the results.", "values": {"filled_shells": {"Co 3d": {"electrons_per_atom": 7.9, "centre_eV": -2.49, "lower_mark_eV": -4.5, "upper_mark_eV": -1.0}, "Si 3p": {"electrons_per_atom": 3.3, "centre_eV": -3.07, "lower_mark_eV": -5.6, "upper_mark_eV": -0.9}, "C 2p": {"electrons_per_atom": 3.4, "centre_eV": -3.92, "lower_mark_eV": -5.1, "upper_mark_eV": -1.5}}, "states_at_the_fermi_level_per_eV_per_atom": 0.39, "mean_states_per_eV_per_atom_in_ranges_from_the_fermi_level": {"−1.5 to 0 eV": 0.5, "−0.3 to 0 eV": 0.48, "0 to 0.3 eV": 0.46, "0 to 1.5 eV": 0.49}, "shares_at_the_fermi_level_percent": {"Co 3d": 43, "Si 3p": 20, "Ca 3d": 18, "C 2p": 9, "the rest": 9}, "states_at_the_fermi_level_per_eV_per_atom_of_its_element": {"Ca 3d": 0.25, "Co 3d": 0.58, "Si 3p": 0.27, "C 2p": 0.26}}, "structure": {"cell": {"a": 10.486, "b": 3.957, "c": 6.932, "beta": 130.54}, "sites": [["Ca", "4i", 0.4349, 0, 0.1677], ["Co", "4i", 0.1965, 0, 0.3049], ["Si", "4i", 0.1575, 0, 0.5933], ["C", "2a", 0, 0, 0]], "relaxed_in": "r²SCAN", "starting_structure": "a calculated one from the Alexandria database"}, "ground_state": {"method": "r²SCAN", "program": "our DFT code", "energy_above_hull_meV_per_atom": 60, "magnetic_order": "antiferromagnetic"}, "notes_on_the_results": {"notes": ["Within 1.5 eV of the Fermi level the density of states, per eV and atom and averaged over about 0.1 eV, is highest (0.86) at the lower end of that range. Within 1.5 eV of the Fermi level it is lowest (0.31) at −0.45 eV.", "The remaining notes are on the crystal's structure and ground state.", "DFT often gives a metal weak moments that the real one lacks, so this one's may not be real."]}, "run_times": {"this_property": ["Our DFT code, r²SCAN single point with density of states, 2 runs (14 atoms, 400 k-points, 2,268-point k-mesh for the density of states, spin-polarised): 65 to 87 s each on 16 vCPUs (AMD EPYC).", "Of these, the runs added for the analysis of the shells (methods run: r²SCAN) used 17 vCPU-minutes.", "Of these, the runs added for the analysis of the Fermi level (methods run: r²SCAN) used 23 vCPU-minutes.", "A calculation may also rest on runs that weren't added for it."]}}